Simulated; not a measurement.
{"formula": "NdEr3S6", "space_group": "P2_1/m", "property": "point defect", "of": {"defect": "N on S's site", "site": ["S", "2e", 0.3944, 0.25, 0.5584]}, "method": {"name": "HSE06 supercell at one k-point, with the atoms held where r²SCAN left them after a search in PBEsol, and corrected for its size", "program": "VASP 6.6.1, with our DFT code for the band gap and the permittivities, and pydefect 0.10.1 for the correction", "known_error": "Only two deep acceptors' levels were checked, which were 0.06 and 0.13 eV deeper than measured; it binds localised holes less deeply than our study in r²SCAN, by up to 2 eV in the widest gaps."}, "notes": ["Only the nearest neighbours are listed, so longer bonds may be left out.", "The remaining notes are on the crystal's structure and ground state.", "Nd and Er are calculated as trivalent, with their 4f electrons held in the core, so those moments and levels are left out. Their PAW files are pslibrary's, regenerated with an added f projector that was set by agreement with VASP.", "The gap in r²SCAN is typically 20 to 30% too narrow, by our tests."], "values": {"host_band_gap_eV": 1.8, "stable_charges": [0, -1], "further_charges_may_be_stable": true, "transition_levels": [{"charges": "0/-1", "above_valence_band_eV": 0.06, "below_conduction_band_eV": 1.74}]}, "structure": {"cell": {"a": 10.992, "b": 3.952, "c": 11.262, "beta": 108.85}, "sites": [["Nd", "2e", 0.0492, 0.25, 0.1952], ["Er", "2e", 0.1614, 0.25, 0.5868], ["Er", "2e", 0.4412, 0.25, 0.3328], ["Er", "2e", 0.6801, 0.25, 0.0019], ["S", "2e", 0.1186, 0.25, 0.9635], ["S", "2e", 0.3944, 0.25, 0.5584], ["S", "2e", 0.4777, 0.25, 0.1117], ["S", "2e", 0.7343, 0.25, 0.7719], ["S", "2e", 0.8027, 0.25, 0.2513], ["S", "2e", 0.9182, 0.25, 0.5932]], "relaxed_in": "r²SCAN", "starting_structure": "a calculated one from the Materials Project"}, "ground_state": {"method": "r²SCAN", "program": "our DFT code", "energy_above_hull_meV_per_atom": 0, "magnetic_order_without_4f_moments": "none"}, "notes_on_the_results": {"notes": ["Charges from +1 to −1 were calculated, in a supercell of 60 atoms whose images lie 11.0 Å apart. There, at one mean-value k-point, away from Γ, VASP relaxed twelve defect structures with PBEsol, and then, with r²SCAN, the best at each charge that the defect held. A relaxation stops, often at its first step in the second functional, once it is predicted to gain under 4 meV more in the first or 8 meV in the second, and that gain is counted. One that runs out of steps may have up to 50 meV left. The size correction (after Kumagai and Oba) uses a static permittivity of 14.3 to 16.9 by axis. Of three sites it is on the one that is lowest at a charge of −1, by 0.09 and 0.17 eV in PBEsol. Its other charges were started only there, and on another site its levels may differ. Of the six sites that S has, only three were calculated.", "VASP then ran HSE06 on two of the defect's structures and on the perfect cell, with the atoms held. Those are the states that were stable in r²SCAN or might become so, and the hybrid hasn't tested any other charge. The valence-band top is the perfect cell's highest level, moved by r²SCAN's step from its k-point to the true top, and the gap of 1.8 eV is HSE06's by our DFT code. The 4f electrons of Nd and Er are held in the core, so any band edge, level or trapping that they would bring is left out.", "As the Fermi level rises through the gap, the defect's charge goes from 0 to −1. (0/−1) lies 0.06 eV above the valence-band top and 1.74 eV below the conduction-band bottom. No positive state was found to be stable in the gap (but no starting structure put a second hole into the first one's distortion).", "Counting from the valence-band top, the study from r²SCAN's energies, in the same gap, has (0/−1) at 0.21 eV. That study's energy at a charge of 0 isn't plain r²SCAN's, whose self-interaction tends to spread a carrier. The trapped hole's energy is taken from its orbital, as calculated in the same structure without that carrier.", "At a charge of −1, it has 4 Er at 2.27 to 2.34 Å, where S had 4 Er at 2.68 to 2.75 Å. At a charge of 0, with one unpaired electron and 69% of the atoms' spin on two S, it has 4 Er at 2.23 to 2.35 Å, where S had 4 Er at 2.68 to 2.75 Å."]}, "run_times": {"this_property": ["Our DFT code, r²SCAN single point (20 atoms, 24 k-points): 19 s on 4 vCPUs (Intel Xeon).", "Our DFT code, HSE06 single point (20 atoms, 48 k-points): 1.9 min on 32 vCPUs (AMD EPYC).", "Our DFT code, r²SCAN single point with band energies (20 atoms, 48 k-points, bands at 4 k-points): 24 s on 4 vCPUs (Intel Xeon).", "Our DFT code, r²SCAN DFPT Γ-point phonons, permittivity and Born charges with their ground state (20 atoms, 48 k-points, 336-point k-mesh for the field's response in a reduced basis): 34 min on 16 vCPUs (Intel Xeon).", "pydefect, finite-size charge corrections, 20 runs: 2 to 4 s each on 4 vCPUs (AMD EPYC), summing to 47 s.", "Its runs, timed or not, include those on the perfect crystal, and the semilocal search for the defect's structures."]}}